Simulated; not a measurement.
{"series": "O2* → 2 O* on RuAl(100)", "what_changes": "the layer that covers the face", "about": "These values are gathered from the members' own records, and the series may have further members that aren't given here. A pair of members is compared in the methods that have both. The methods disagree on it if two put it in opposite orders, each by more than any stated margin, and it's otherwise too close to tell if one is within that margin. Signs are counted likewise. A percentage is null where the mean size is within the margin. Agreement between methods doesn't show that they're right.", "quantities": [{"quantity": "the top above the free molecule, in eV", "methods_and_checks": ["Plane-wave PAW DFT. rev-vdW-DF2 made the structures and vibrations, from starts that learned potentials proposed, and r²SCAN+rVV10, optB88-vdW and RPBE are single points on those structures. optB88-vdW is close kin to rev-vdW-DF2, so their agreement shows little. RPBE has no dispersion, so it binds large fragments too weakly, to the slab and to each other. A star marks what is adsorbed. Energies are electronic, with no zero-point energy unless they say so. PET-MAD ran with D3 dispersion. A covered cell keeps its whole layer, and no barrier to getting through that is counted. Against 15 barriers of small molecules on Ru, Rh, Ir and NiAl, derived from measurements (three are those of functionals that match molecular beams, one of them RPBE), the mean absolute error was 0.41 eV (46% of the mean size) in rev-vdW-DF2, 0.50 (55%) in r²SCAN+rVV10, 0.35 (39%) in optB88-vdW and 0.16 (18%) in RPBE. On average rev-vdW-DF2 put the 7 from the gas 0.56 eV (77%) too low, the 5 splittings on the surface 0.29 eV (31%) too low and the 3 recombinations 0.28 eV (22%) too high. In rev-vdW-DF2, 29 differences between them of over 0.2 eV (0.87 on average) were 58% off, and 86% had the right sign. So rev-vdW-DF2 missed our pass mark (0.2 eV and 25%, with differences under 50% off and 85% right in sign). RPBE met it. Trends between faces are barely tested. No measured case had a halogen, a precursor or a large ligand, or was on Mo or a silicide. That check is of clean faces. Among spectators only two values were checked, water's binding among O on Ru and CO's barrier to burning among O on Rh (with 0.44 of a layer, against the measured 0.5), and the mean absolute error was 0.18 eV (20% of the mean size) in rev-vdW-DF2, 0.33 (37%) in r²SCAN+rVV10, 0.18 (21%) in optB88-vdW and 0.27 (30%) in RPBE. These are too few for a pass."], "members": [{"member": "none", "note": "The saddle's mode hardly changes the reacting O–O distance, so it's mainly another motion, such as a turn, a slide or an approach to the slab.", "rev-vdW-DF2": -3.38, "r²SCAN+rVV10": -3.12, "optB88-vdW": -3.55, "RPBE": -2.81}, {"member": "O*, 18 in the cell, or 16.7 a nm²", "note": "In DFT a rough band between a minimum of the reactants and one of the products showed no saddle above both, so the top is the highest minimum on it. Its own record lists doubts. ", "rev-vdW-DF2": -2.35, "r²SCAN+rVV10": -2.59, "optB88-vdW": -2.62, "RPBE": -1.14}], "agreement": {"margin": 0.05, "all methods but RPBE": {"on_each_member's_sign": {"agree": 2, "disagree": 0}, "on_each_pair's_order": {"agree": 1, "disagree": 0}}, "all methods": {"on_each_member's_sign": {"agree": 2, "disagree": 0}, "on_each_pair's_order": {"agree": 1, "disagree": 0}}, "r²SCAN+rVV10 against rev-vdW-DF2": {"on_each_member's_sign": {"agree": 2, "disagree": 0}, "on_each_pair's_order": {"agree": 1, "disagree": 0}, "mean_difference": 0.01, "mean_absolute_difference_as_percent_of_the_mean_size": 8.7, "mean_absolute_difference_in_changes_between_members_as_percent_of_their_mean_size": 48.5}, "optB88-vdW against rev-vdW-DF2": {"on_each_member's_sign": {"agree": 2, "disagree": 0}, "on_each_pair's_order": {"agree": 1, "disagree": 0}, "mean_difference": -0.22, "mean_absolute_difference_as_percent_of_the_mean_size": 7.7, "mean_absolute_difference_in_changes_between_members_as_percent_of_their_mean_size": 9.7}, "RPBE against rev-vdW-DF2": {"on_each_member's_sign": {"agree": 2, "disagree": 0}, "on_each_pair's_order": {"agree": 1, "disagree": 0}, "mean_difference": 0.89, "mean_absolute_difference_as_percent_of_the_mean_size": 31.1, "mean_absolute_difference_in_changes_between_members_as_percent_of_their_mean_size": 62.1}}}]}